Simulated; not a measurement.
{"formula": "BaSc2(P2O7)2", "space_group": "P-1", "property": "dielectric response", "method": {"name": "r²SCAN perturbation theory, at 0 K", "program": "dft", "known_error": "In our tests against measurements, in r²SCAN, electronic permittivities under 5, in transition metals' compounds, were typically 10% off (4 crystals), and static ones under 20 were 4% off (85, mostly measured at room temperature)."}, "notes": ["The indices and the reflectance, at normal incidence, hold well below the gap and above the vibrations, and the polarisability is by Clausius and Mossotti's relation. A single permittivity is a mean over directions, and the single index and the reflectance follow from the mean electronic permittivity. The principal indices are listed lowest first, and the birefringence is their spread.", "Tensors have x along a and y in the plane of a and b, and a Born tensor is that of the atom at its site's listed position, with a row for each direction of the field. An element's sites are numbered in the structure's order.", "The listed frequencies are harmonic, at Γ and transverse, with each degenerate set given once. Stability away from Γ wasn't calculated.", "The remaining notes are on the crystal's structure and ground state.", "The gap in r²SCAN is typically 20 to 30% too narrow, by our tests."], "values": {"static_permittivity": 8.28, "electronic_permittivity": 2.68, "ionic_permittivity": 5.6, "refractive_index": 1.64, "principal_refractive_indices": [1.623, 1.64, 1.651], "birefringence": 0.028, "reflectance_below_the_gap": 0.058, "electronic_polarisability_Å3_per_formula_unit": 26.0, "static_permittivity_tensor": [[9.13, -0.53, 0.01], [-0.53, 8.77, -0.61], [0.01, -0.61, 6.95]], "electronic_permittivity_tensor": [[2.68, -0.02, 0.03], [-0.02, 2.7, 0], [0.03, 0, 2.66]], "born_charges_e": [{"site": "Ba", "mean": 2.67, "tensor": [[2.68, 0.15, 0.41], [0.1, 3.01, 0], [0.42, 0.07, 2.33]]}, {"site": "Sc", "mean": 3.99, "tensor": [[4.04, -0.48, -0.2], [-0.24, 3.91, -0.05], [0.41, 0.09, 4.03]]}, {"site": "P1", "mean": 3.65, "tensor": [[4.24, 0.39, -0.1], [0.22, 3.34, -0.17], [-0.37, 0.32, 3.36]]}, {"site": "P2", "mean": 3.76, "tensor": [[3.05, 0.03, 0.27], [-0.16, 4.1, 0.39], [-0.49, -0.52, 4.13]]}, {"site": "O1", "mean": -1.82, "tensor": [[-3.0, -0.65, -0.32], [-0.57, -1.34, -0.09], [-0.3, -0.14, -1.13]]}, {"site": "O2", "mean": -1.78, "tensor": [[-1.43, 0.25, 0.16], [0.2, -1.41, -0.4], [0.1, -0.6, -2.49]]}, {"site": "O3", "mean": -1.73, "tensor": [[-1.85, -0.89, 0.43], [-0.87, -1.86, 0.54], [0.61, 0.69, -1.5]]}, {"site": "O4", "mean": -1.82, "tensor": [[-1.59, 0.55, -0.48], [0.48, -2.39, 0.14], [-0.43, 0.2, -1.48]]}, {"site": "O5", "mean": -1.81, "tensor": [[-2.73, 0.42, 0.2], [0.4, -1.57, 0.21], [0.27, 0.12, -1.14]]}, {"site": "O6", "mean": -1.93, "tensor": [[-1.16, 0.27, -0.12], [0.45, -3.12, -0.65], [-0.01, -0.42, -1.51]]}, {"site": "O7", "mean": -1.84, "tensor": [[-0.91, 0.04, -0.04], [0.06, -1.16, 0.07], [0.01, 0.24, -3.44]]}], "infrared_active_frequencies_cm-1": [58, 84, 109, 146, 166, 183, 213, 225, 234, 289, 308, 314, 339, 356, 384, 426, 496, 501, 547, 571, 580, 623, 762, 932, 1016, 1042, 1061, 1076, 1136, 1219], "permittivity_that_each_adds": [0.86, 0.99, 0.46, 0.1, 0.02, 0.03, 0.04, 0.05, 0.09, 0.34, 0.63, 0.42, 0.1, 0.25, 0.24, 0.0, 0.05, 0.04, 0.18, 0.02, 0.06, 0.0, 0.03, 0.15, 0.01, 0.11, 0.11, 0.08, 0.1, 0.04], "other_optical_frequencies_cm-1": [92, 96, 133, 145, 159, 181, 193, 222, 244, 287, 294, 330, 336, 374, 395, 441, 504, 526, 555, 569, 595, 628, 770, 933, 1017, 1048, 1068, 1094, 1117, 1158], "highest_polar_longitudinal_frequency_cm-1": 1271}, "structure": {"cell": {"a": 6.342, "b": 6.43, "c": 8.033, "alpha": 95.86, "beta": 100.59, "gamma": 107.18}, "sites": [["Ba", "1a", 0, 0, 0], ["Sc", "2i", 0.3784, 0.696, 0.228], ["P", "2i", 0.1865, 0.4704, 0.81], ["P", "2i", 0.4735, 0.2475, 0.3323], ["O", "2i", 0.0573, 0.6689, 0.2636], ["O", "2i", 0.2163, 0.6459, 0.9626], ["O", "2i", 0.2729, 0.5994, 0.6624], ["O", "2i", 0.3096, 0.3568, 0.2438], ["O", "2i", 0.3259, 0.3168, 0.8509], ["O", "2i", 0.4288, 0.0275, 0.2185], ["O", "2i", 0.4663, 0.2313, 0.5162]], "relaxed_in": "r²SCAN", "starting_structure": "a guess, made by putting other elements into another crystal's structure, and relaxing or resizing it with learned potentials"}, "ground_state": {"method": "r²SCAN", "program": "dft", "energy_above_hull_meV_per_atom": 0, "magnetic_order": "none"}, "notes_on_the_results": {"notes": ["Of the 5.60 that the ions add to the mean permittivity, 0.99 comes from the vibration at 84 cm⁻¹ (kinetic energy 74% Ba and 17% O), 0.86 from that at 58 cm⁻¹ (76% Ba and 13% O) and 0.63 from that at 308 cm⁻¹ (57% Sc and 35% O). The polar vibrations' mean frequency, weighted by what each adds and taken over inverse squares, is 110 cm⁻¹.", "The lowest optical vibration's kinetic energy is 76% Ba and 13% O, and the highest one's 62% O and 38% P.", "The structure's symmetry forbids piezoelectricity."]}, "run_times": {"this_property": ["r²SCAN DFPT Γ-point phonons, permittivity and Born charges with their ground state (21 atoms, 36 k-points): 8.6 min on 16 vCPUs (Intel Xeon)."]}}